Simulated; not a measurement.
{"formula": "CoRuIr6", "space_group": "P4/mmm", "property": "Bader charges", "method": {"name": "r²SCAN, with Bader's analysis of the density", "program": "our DFT code", "known_error": "In our tests on over 100 crystals, our DFT code's and VASP's mean charges of an element differed by 0.01 e in the median, and by about 0.3 e at most, in perchlorates, where our DFT code's match a calculation with all the electrons."}, "notes": ["Sites are numbered by element in the order of the structure's list, and are given only where an element's atoms differ by 0.05 e or more.", "A Bader charge is not an oxidation state: in a salt it's usually smaller, and in an alloy it also counts how the atoms share the space.", "Our own script averages the atoms' charges, and gives any maximum of the density on a bond between two like atoms of a non-metal or metalloid to those atoms.", "Electrons between the atoms, as in an electride, count as an atom's unless the density has a maximum there.", "The values leave out spin–orbit coupling.", "The remaining notes are on the crystal's structure and ground state.", "r²SCAN puts the magnetic metals Cr, Fe and Co too low in energy beside many of their compounds, so one that has been made can seem unstable, most of all where that element is among its competing phases.", "r²SCAN can give a metal moments that are too large, or that the real one lacks, and can choose the wrong order."], "values": {"mean_charges_e": {"Co": 0.61, "Ru": 0.41, "Ir": -0.17}, "charges_of_unlike_sites_e": {"Ir1": -0.22, "Ir2": -0.12, "Ir3": -0.17}, "mean_basin_volumes_Å3": {"Co": 9.4, "Ru": 12.3, "Ir": 14.8}}, "structure": {"cell": {"a": 3.808, "c": 7.604}, "sites": [["Co", "1a", 0, 0, 0], ["Ru", "1b", 0, 0, 0.5], ["Ir", "1c", 0.5, 0.5, 0], ["Ir", "1d", 0.5, 0.5, 0.5], ["Ir", "4i", 0, 0.5, 0.2495]], "relaxed_in": "r²SCAN", "starting_structure": "a calculated one from the Alexandria database"}, "ground_state": {"method": "r²SCAN", "program": "our DFT code", "energy_above_hull_meV_per_atom": 9, "magnetic_order": "antiferromagnetic"}, "run_times": {"this_property": ["Our DFT code, r²SCAN single point with Bader charges (16 atoms, 400 k-points, spin-polarised): 60 s on 16 vCPUs (AMD EPYC)."]}}